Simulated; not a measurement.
{"formula": "Sr2Cu(HSeO3)2(SeO3)2", "space_group": "P-1", "property": "vacancy", "of": {"defect": "O vacancy", "site": ["O", "2i", 0.1323, 0.7952, 0.7549], "charge": 0}, "method": {"name": "r²SCAN supercell, relaxed in a fixed cell", "program": "dft", "known_error": "In 25 pure metals the vacancy's energy was 0.3 eV from the measured one on average and up to 1.1 eV off, and O's in twelve oxides 0.8 eV and up to 1.9; no alloy or metallic compound was checked, and of magnetic compounds only two oxides, whose O vacancies were 0.3 and 0.9 eV too high."}, "notes": ["It is in an antiferromagnetic supercell of 126 atoms that repeats every 12.1 Å.", "In the compound the chemical potential of O is at most its element's, and wherever it is lower, the vacancy costs less by as much.", "Only the neutral defect was calculated, though in a crystal with a gap a charged one may cost less.", "An element's sites are numbered in the order in which the structure lists them.", "The remaining notes are on the crystal's structure and ground state.", "r²SCAN can choose the wrong magnetic order, or give one to a crystal that really has none."], "caution": "The crystal's structure or ground state is in some doubt; see the notes after the results.", "structure": {"cell": {"a": 5.269, "b": 6.997, "c": 9.157, "alpha": 66.76, "beta": 75.6, "gamma": 80.44}, "sites": [["Sr", "2i", 0.1692, 0.1913, 0.5586], ["Cu", "1a", 0, 0, 0], ["H", "2i", 0.3691, 0.5966, 0.2423], ["Se", "2i", 0.1959, 0.5458, 0.778], ["Se", "2i", 0.3997, 0.0352, 0.185], ["O", "2i", 0.1277, 0.5301, 0.6147], ["O", "2i", 0.1323, 0.7952, 0.7549], ["O", "2i", 0.2034, 0.8689, 0.1708], ["O", "2i", 0.3058, 0.1117, 0.8374], ["O", "2i", 0.3361, 0.9625, 0.3877], ["O", "2i", 0.4459, 0.4514, 0.2787]], "relaxed_in": "r²SCAN", "starting_structure": "a calculated one from the Materials Project"}, "values": {"formation_energy_with_its_atom_put_in_its_element_eV": 2.52, "the_same_with_no_atom_moved_eV": 2.79, "element_as": "O₂ molecules", "change_of_net_moment_muB": 0.0}, "ground_state": {"method": "r²SCAN", "program": "dft", "energy_above_hull_meV_per_atom": 0, "magnetic_order": "antiferromagnetic"}, "notes_on_the_results": {"notes": ["Of the sites that DFT relaxed, the cheapest is O2.", "Relaxing moves the nearest atom, Se, by 0.25 Å inwards.", "The crystal's gap in r²SCAN is 1.91 eV, and the vacancy leaves 2.0 electrons in it, about 1.4 eV above the valence band.", "A learned potential (PET-OMat) gave DFT its first guesses, and found no other low minimum by pushing the atoms around this vacancy. Also relaxed: O5, 0.08 eV higher (its largest move is O's 0.26 Å and its highest filled level lies about 1.1 eV above the valence band); O4, 0.13 eV higher (its largest move is Se's 0.23 Å and its highest filled level lies about 0.9 eV above the valence band); O3, 0.23 eV higher (its largest move is O's 0.25 Å and its highest filled level lies about 0.9 eV above the valence band); O1 from its first guess, 0.28 eV higher; O1 from the undistorted crystal, 0.31 eV higher; O6, 0.55 eV higher.", "The remaining notes are on the crystal's structure and ground state.", "Learned potentials relaxed some other structures of this formula and put them higher, and DFT didn't calculate them, so one may still be lower.", "Without a U, the gap in r²SCAN of a compound with moments on an open d shell can be several times too narrow."]}, "run_times": {"this_property": ["The learned potential PET-OMat, relaxations of a supercell with a vacancy (125 atoms, 6 defect positions): 6.0 min on 16 vCPUs (AMD EPYC).", "r²SCAN relaxation in a fixed cell, 10 runs (4 k-points, spin-polarised): from 1.9 min (125 atoms, 8 steps) to 4.4 min (125 atoms, 11 steps) on 16 vCPUs, summing to 31 min.", "r²SCAN single point, 11 runs (spin-polarised): from 15 s (42 atoms, 12 k-points) to 5.1 min (125 atoms, 12 k-points) on 16 vCPUs (Intel Xeon), summing to 25 min.", "Together these used 17 vCPU-hours.", "Its runs, timed or not, include those on the perfect crystal, but not any shared ones behind its element's energy."]}}